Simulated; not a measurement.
{"formula": "Hf6CO", "space_group": "P-31c", "property": "core-level shift in X-ray photoemission", "of": {"line": "C 1s", "reference": "graphite, in space group 194"}, "method": {"name": "r²SCAN without spin–orbit coupling, with a core electron lifted to the Fermi level on one atom in a supercell of 48 atoms, and the valence electrons relaxed (ΔSCF). Our own script subtracts the reference crystal's result", "program": "VASP 6.6.1", "known_error": "In our tests on 43 lines of metals it missed the measured shifts by 0.3 eV on average, and Pd's and Pt's in intermetallics were about 0.6 too high."}, "notes": ["A positive shift is a higher binding energy than the reference's. The initial-state part is from the level's depth in the ground state, and the screening part is positive where the hole is screened less well than in the reference. Satellites, vibrations and surfaces are left out.", "The level's depth is from the crystal's own cell, and the screening part from two runs of the supercell with the same settings, with the hole and without. There the hole's atom is a species of its own, and the others may have softer PAW files.", "The reference was calculated at its measured structure."], "values": {"binding_energy_from_the_fermi_level_eV": 281.59, "binding_energy_shift_eV": -2.81, "initial_state_part_eV": -1.69, "screening_part_eV": -1.12, "counted_from": "the Fermi level", "reference_counted_from": "the Fermi level"}, "structure": {"cell": {"a": 5.595, "c": 10.437}, "sites": [["Hf", "12i", 0.0093, 0.3307, 0.1236], ["C", "2b", 0, 0, 0], ["O", "2c", "1/3", "2/3", 0.25]], "relaxed_in": "r²SCAN", "starting_structure": "a calculated one from the Alexandria database"}, "ground_state": {"method": "r²SCAN", "program": "our DFT code", "energy_above_hull_meV_per_atom": 43, "magnetic_order": "none"}, "run_times": {"this_property": ["VASP, r²SCAN ground state with its core levels, 2 runs: 23 s (4 atoms, 7,290 k-points) and 3.8 min (16 atoms, 405 k-points) on 16 vCPUs (AMD EPYC).", "VASP, r²SCAN ΔSCF core-level binding energy from a ground state and a core-hole run, 2 runs: 6.3 min (96 atoms, 48 k-points) and 19 min (48 atoms, 36 k-points) on 16 vCPUs (AMD EPYC).", "Together these used 7.7 vCPU-hours.", "Its runs, timed or not, include those on its reference."]}}